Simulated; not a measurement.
{"formula": "SI2O6", "space_group": "C2/c", "property": "orbital make-up of the electronic states", "method": {"name": "r²SCAN+rVV10, with Löwdin's projections of the states", "program": "our DFT code", "known_error": "In our tests on 61 crystals, our DFT code and VASP agreed within 0.05 eV on a centre and 1 point on a share nine times in ten, but another choice of orbitals often changes a share by 10 to 60% of itself, and typically moves a centre by 0.1 eV, or by 0.3 for an early metal's d and 0.7 for a metal's p."}, "notes": ["Our DFT code projects the states on free atoms' orbitals, made orthogonal by Löwdin's method, and our own script averages over energy, so counts and shares are approximate.", "A shell's centre is the mean energy of the middle 80% of its filled states, over all its element's atoms, and its marks are the means around their 10% and 90% points. Its count includes its share of the bonds, so a formally empty shell has one too.", "What a shell has below the lowest energy that is counted, as in the 2s bands of N, O and F, is left out, so its count can be short.", "Energies are from the valence-band top, and states are counted down to −12 eV. A shell may have gaps between its marks, so its centre is a mean and needn't be a level. Weight in a distant band can pull a mark far out, and the centre too.", "The shares of the highest filled and the lowest empty state are means over any states that are degenerate with them. Those within 0.3 eV can differ, since a flatter band nearby can outweigh that state.", "The rest of the states lies in shells that aren't named, such as most elements' outer s, or in no orbital, as between the atoms.", "These states are calculated without spin–orbit coupling, which would split I 5p.", "The remaining notes are on the crystal's structure and ground state.", "The gap in r²SCAN+rVV10 is typically 20 to 30% too narrow, by our tests."], "structure": {"cell": {"a": 15.198, "b": 4.681, "c": 9.826, "beta": 125.14}, "sites": [["S", "4e", 0, 0.1852, 0.25], ["I", "8f", 0.1635, 0.2898, 0.7531], ["O", "8f", 0.0215, 0.3615, 0.1471], ["O", "8f", 0.0947, 0.0025, 0.3686], ["O", "8f", 0.2159, 0.4902, 0.1417]], "relaxed_in": "r²SCAN+rVV10", "starting_structure": "a calculated one from the Materials Project"}, "values": {"filled_shells": {"S 3p": {"electrons_per_atom": 1.2, "centre_eV": -6.63, "lower_mark_eV": -7.7, "upper_mark_eV": -4.2}, "I 5p": {"electrons_per_atom": 3.3, "centre_eV": -3.17, "lower_mark_eV": -7.4, "upper_mark_eV": -0.3}, "O 2p": {"electrons_per_atom": 4.8, "centre_eV": -3.48, "lower_mark_eV": -7.2, "upper_mark_eV": -1.0}}, "shares_within_0.3_eV_of_the_valence_band_top_percent": {"I 5p": 55, "O 2p": 41, "the rest": 4}, "shares_within_0.3_eV_of_the_conduction_band_bottom_percent": {"I 5p": 63, "O 2p": 21, "S 3p": 2, "the rest": 14}, "shares_of_the_highest_filled_state_percent": {"I 5p": 49, "O 2p": 46, "the rest": 5}, "shares_of_the_lowest_empty_state_percent": {"I 5p": 65, "O 2p": 18, "S 3p": 3, "the rest": 14}}, "ground_state": {"method": "r²SCAN+rVV10", "program": "our DFT code", "energy_above_hull_meV_per_atom": 0, "magnetic_order": "none"}, "run_times": {"this_property": ["Our DFT code, r²SCAN+rVV10 single point with density of states (18 atoms, 6×6×6 k-mesh, 13×13×13 k-mesh for the density of states): 89 s on 16 vCPUs (AMD EPYC)."]}}